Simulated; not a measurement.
{"formula": "CuCrSbO6", "space_group": "P4_2nm", "property": "effective masses", "method": {"name": "r²SCAN+U without spin–orbit coupling or phonons, as the bare bands' conductivity masses, averaged over each edge's carriers at 300 K", "program": "The DFT code and BoltzTraP2 26.3.1"}, "notes": ["A carrier's mass is the harmonic mean over directions.", "The distance to the next band is the least at one k-point, among the states within 0.1 eV of the edge.", "A density-of-states mass is that of one band with both spins which would hold as many carriers.", "The moments are held in their order, which a real crystal may have lost at 300 K. Another order, even of nearly the same energy, can halve or double a heavy mass.", "These masses can depend strongly on the U, and with the same U two codes differed by a quarter in one of our tests. Real carriers in such a crystal may hop as small polarons, which are left out.", "Coordinates of k are in the reciprocal axes of the conventional cell.", "The remaining notes are on the crystal's structure and ground state.", "r²SCAN binds monovalent Cu in oxides too weakly against divalent Cu and the metal, by about 0.1 eV for each Cu atom in our test against measurement. So it makes Cu₂O unstable against CuO and Cu, though the real one is stable.", "r²SCAN+U can choose the wrong magnetic order, or give one to a crystal that really has none."], "caution": "Some of these results are doubtful; see the notes after them.", "structure": {"cell": {"a": 4.512, "c": 9.05}, "sites": [["Cu", "2a", 0, 0, 0], ["Cr", "2a", 0, 0, 0.3329], ["Sb", "2a", 0, 0, 0.6655], ["O", "4c", 0.1919, 0.1919, 0.1708], ["O", "4c", 0.1937, 0.1937, 0.495], ["O", "4c", 0.2042, 0.2042, 0.8319]], "relaxed_in": "r²SCAN+U (U = 1 eV on Cr)", "starting_structure": "a calculated one from the Alexandria database"}, "values": {"electron_mass_mₑ": 1.6, "electron_masses_by_direction_mₑ": {"in the ab plane": 1.3, "along c": 2.9}, "electron_density_of_states_mass_mₑ": 2.4, "effective_density_of_conduction_states_at_300_K_per_cm3": 9.4e+19, "conduction_bottom_at": "near k = (0.2, 0.2, 0)", "distance_to_the_next_conduction_band_of_its_spin_eV": 0.06, "distance_to_the_conduction_bottom_of_the_other_spin_eV": 2.09, "hole_mass_mₑ": 5.0, "hole_masses_by_direction_mₑ": {"in the ab plane": 3.7, "along c": 15}, "hole_density_of_states_mass_mₑ": 7.1, "effective_density_of_valence_states_at_300_K_per_cm3": 4.8e+20, "valence_top_at": "Z", "distance_to_the_next_valence_band_of_its_spin_eV": 0.0, "distance_to_the_valence_top_of_the_other_spin_eV": 0.43}, "ground_state": {"method": "r²SCAN+U", "program": "dft", "energy_above_hull_meV_per_atom": 55, "magnetic_order": "ferrimagnetic"}, "notes_on_the_results": {"notes": ["Two bands of one spin meet at the valence top, to within 5 meV.", "HSE06 puts the valence top at Γ, so the holes' masses may differ from these.", "The gap of these bands, 0.27 eV, is well under HSE06's, 1.55, but HSE06 can overstate the gaps of such compounds, so either may be the nearer.", "The real crystal may be a metal, without these band edges.", "The remaining notes are on the crystal's structure and ground state.", "The crystal has moments on Cu, which has no U, and in our tests on such compounds so narrow a gap in r²SCAN+U was typically a seventh of HSE06's."], "on_the_method": {"known_error": "We have no test on magnets or on bands as narrow as its holes', whose masses depend strongly on the functional and the U, and whose real carriers often hop as small polarons."}}, "run_times": {"this_property": ["r²SCAN+U single point with band energies, 6 runs (18 atoms, 256 k-points, spin-polarised): from 18 s (bands at 2 k-points) to 72 s (bands at 320 k-points) on 16 vCPUs (AMD EPYC), summing to 4.7 min.", "BoltzTraP2, band interpolation and Boltzmann transport (18 atoms, 10 bands, 474 irreducible k-points): 6 s on 4 vCPUs (AMD EPYC).", "Together these used 76 vCPU-minutes."]}}